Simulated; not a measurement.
{"formula": "Ag8Ga2Sn", "space_group": "Imm2", "property": "plasma frequency and Fermi velocity", "method": {"name": "r²SCAN", "program": "The DFT code and BoltzTraP2 26.3.1", "known_error": "In our tests on 28 metals, its plasma frequencies missed the measured ones by 13% in the median and were mostly too high, most of all in the magnets Fe and FeSn, at 1.7 and 2.6 times the measured."}, "notes": ["BoltzTraP2 interpolated the bands from 1178 irreducible k-points. The sums over the Fermi surface are at 300 K, without spin–orbit coupling. The plasma frequency is Drude's, unscreened. All electrons are taken to have one mean free path λ, which isn't calculated. Correlations that make electrons heavier are left out.", "The remaining notes are on the crystal's structure and ground state.", "r²SCAN puts grey tin, the reference for Sn, about 0.1 eV per atom too far below white tin, the metal (against the real difference in Mehl et al., arXiv:2010.07168). So a metal's formation energy can be about 0.1 eV too high for each Sn atom, as our fit to measured intermetallics also finds, with a wide scatter. That changes its energy above the hull only where elemental Sn is a competing phase."], "values": {"plasma_frequency_eV": 5.77, "rms_fermi_velocity_1e5_m_per_s": 9.02, "resistivity_times_mean_free_path_1e-16_ohm_m2": 14.0, "lowest_plasma_frequency_eV": 4.84, "highest_plasma_frequency_eV": 6.41, "resistivity_times_mean_free_path_along_best_axis_1e-16_ohm_m2": 12.1, "resistivity_times_mean_free_path_along_worst_axis_1e-16_ohm_m2": 18.2}, "structure": {"cell": {"a": 4.475, "b": 13.255, "c": 6.697}, "sites": [["Ag", "2a", 0, 0, 0], ["Ag", "2b", 0, 0.5, 0.2287], ["Ag", "4d", 0, 0.1661, 0.7181], ["Ag", "4d", 0, 0.1945, 0.1837], ["Ag", "4d", 0, 0.3609, 0.9127], ["Ga", "4d", 0, 0.3456, 0.4776], ["Sn", "2a", 0, 0, 0.4267]], "relaxed_in": "r²SCAN", "starting_structure": "a calculated one from the Alexandria database"}, "ground_state": {"method": "r²SCAN", "program": "dft", "energy_above_hull_meV_per_atom": 50, "magnetic_order": "none"}, "notes_on_the_results": {"notes": ["The plasma frequency is 6.41 eV along a, 5.93 along c and 4.84 along b, with a root mean square of 5.77. On their own k-mesh, these sums have 0.28 states per eV and atom at the Fermi level.", "The resistivity times λ is 12.1 × 10⁻¹⁶ Ω m² along a, 13.2 along c and 18.2 along b, with a harmonic mean of 14.0.", "The remaining notes are on the crystal's structure and ground state.", "The crystal's relaxation began in space group C2 with 11 atoms in the primitive cell, and ended within 0.03 Å of the higher symmetry of space group Imm2."]}, "run_times": {"this_property": ["r²SCAN single point with band energies, 8 runs (11 atoms, 243 k-points): from 15 s (bands at 77 k-points) to 41 s (bands at 320 k-points) on 16 vCPUs (AMD EPYC), summing to 4.2 min.", "BoltzTraP2, band interpolation and Boltzmann transport, 4 runs (11 atoms): from 10 s (6 bands, 77 irreducible k-points) to 26 s (7 bands, 1,178 irreducible k-points) on 4 vCPUs (Intel Xeon), summing to 60 s.", "Together these used 71 vCPU-minutes."]}}